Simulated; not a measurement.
{"formula": "Y6Ir5Au", "space_group": "Immm", "property": "electric field gradients and quadrupole couplings", "method": {"name": "r²SCAN", "program": "dft", "known_error": "These runs use's own PAW data, which differ from the ground state's."}, "notes": ["The gradients are for atoms at rest. Vzz is the tensor's principal value of largest size. A coupling is the size of eQVzz/h, for the isotope's tabulated quadrupole moment Q (Stone, IAEA, INDC(NDS)-0833, 2021). A site's number counts its element's sites in the structure's order.", "Spin–orbit coupling is left out, which can move the gradients at and beside Ir and Au. In our tests it moved some heavy elements' by next to nothing, and Bi's in Bi₂Se₃ by over half."], "caution": "Some of these results are doubtful; see the notes after them.", "values": {"sites": {"Y1": {"Vzz_1e21_V_per_m2": -2.99, "asymmetry": 0.0}, "Y2": {"Vzz_1e21_V_per_m2": 2.24, "asymmetry": 0.79}, "Ir1": {"Vzz_1e21_V_per_m2": null}, "Ir2": {"Vzz_1e21_V_per_m2": -3.48, "asymmetry": 0.26, "isotope": "191Ir", "quadrupole_coupling_size_MHz": 68.7, "highest_NQR_line_MHz": 34.7}, "Ir3": {"Vzz_1e21_V_per_m2": -4.22, "asymmetry": 0.11, "isotope": "191Ir", "quadrupole_coupling_size_MHz": 83.2, "highest_NQR_line_MHz": 41.7}, "Au": {"Vzz_1e21_V_per_m2": -2.26, "asymmetry": 0.47, "Vzz_axis": "along b", "isotope": "197Au", "quadrupole_coupling_size_MHz": 29.9, "highest_NQR_line_MHz": 15.5}}}, "structure": {"cell": {"a": 4.915, "b": 6.753, "c": 14.75}, "sites": [["Y", "4g", 0, 0.2442, 0], ["Y", "8l", 0, 0.2525, 0.3305], ["Ir", "2b", 0, 0.5, 0.5], ["Ir", "4i", 0, 0, 0.166], ["Ir", "4j", 0.5, 0, 0.3336], ["Au", "2c", 0.5, 0.5, 0]], "relaxed_in": "r²SCAN", "starting_structure": "a guess, made by putting other elements into another crystal's structure, and relaxing or resizing it with learned potentials"}, "ground_state": {"method": "r²SCAN", "program": "dft", "energy_above_hull_meV_per_atom": 11, "magnetic_order": "none"}, "notes_on_the_results": {"notes": ["In 10²¹ V/m², Vzz comes out as −3.21 (asymmetry 0.95) at Ir1. That isn't given as a value, since it changes much with the k-points.", "At Au, a coarser mesh of k-points changes the gradient by 16%.", "By Löwdin's projections in the DFT code, Au's d orbitals hold 9.59 electrons, and dxy + dx²−y² − (dxz + dyz)/2 − dz² is +0.01, with z along the axis of Vzz. These counts move charge from anions to cations, so they compare only between sites with like neighbours, and to about 0.03 electron. A positive imbalance makes Vzz more positive, but uneven p orbitals, which aren't counted, often outweigh it.", "The gradient at Au is less sure than the known error says. Those of linear gold(I) were 11 to 38% too small, and those of square-planar gold(III) up to 1.9 mm/s off, most of all where the measured one is near zero.", "The gradient at Ir2 and Ir3 is less sure than the known error says.", "At Y1, Y2, Ir2 and Ir3, a coarser mesh of k-points may change the gradient by up to a quarter, or by 0.04 × 10²¹ V/m² where it is small.", "Where the asymmetry is near 1, Vzz's sign and axis say little."]}, "run_times": {"this_property": ["r²SCAN single point with electric field gradients (12 atoms, 960 k-points): 41 s on 4 vCPUs (AMD EPYC).", "r²SCAN single point with electric field gradients on a coarser k-mesh as a check (12 atoms, 432 k-points): 51 s on 4 vCPUs (Intel Xeon).", "r²SCAN single point (12 atoms, 432 k-points): 36 s on 16 vCPUs (Intel Xeon).", "Together these used 16 vCPU-minutes."]}}